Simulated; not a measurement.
{"formula": "NaZn4AsP2", "space_group": "R-3m", "property": "refractive index and optical absorption", "method": {"name": "r²SCAN by independent particles, moved to HSE06's gap, without excitons, local fields, phonons or spin–orbit coupling", "program": "dft", "known_error": "In our tests on 54 crystals with direct gaps over 1.2 eV, it missed the refractive index measured below the gap by 3% on average, while Abbe numbers were about a quarter too high, and absorption near the edge was often only half the measured."}, "notes": ["The onsets share the error of HSE06's gap. In our tests on 150 semiconductors to which it gave 1 to 4 eV, HSE06 missed the measured gap by 0.3 eV on average, and was up to about 1 eV too narrow in ionic ones."], "caution": "Some of these results are doubtful; see the notes after them.", "structure": {"cell": {"a": 4.032, "c": 32.539}, "sites": [["Na", "3a", 0, 0, 0], ["Zn", "6c", 0, 0, 0.2005], ["Zn", "6c", 0, 0, 0.4039], ["As", "3b", 0, 0, 0.5], ["P", "6c", 0, 0, 0.2731]], "relaxed_in": "r²SCAN", "starting_structure": "a calculated one, made by putting other elements into a structure from the Materials Project or the Crystallography Open Database and relaxing it with the learned potential PET-OMat"}, "values": {"refractive_index_at_long_wavelengths": 3.21, "electronic_permittivity": 10.3, "refractive_index_at_589_nm": 3.93, "refractive_index_at_589_nm_by_polarisation": {"across c": 4.08, "along c": 3.63}, "birefringence_at_long_wavelengths": 0.21, "birefringence_at_589_nm": 0.453, "abbe_number": null, "onset_of_direct_absorption_at_1_per_μm_eV": 1.6, "onset_above_band_gap_eV": 0.52, "onset_of_direct_absorption_at_10_per_μm_eV": 2.3, "direct_absorption_at_589_nm_per_μm": 1.8, "efficiency_of_an_ideal_solar_cell_0.5_μm_thick_by_direct_absorption_percent": 16.8}, "ground_state": {"method": "r²SCAN", "program": "dft", "energy_above_hull_meV_per_atom": 0, "magnetic_order": "none"}, "notes_on_the_results": {"notes": ["Every transition is moved up by 0.37 eV, which makes the least direct gap 1.53 eV, as in HSE06. The band gap in HSE06 is 1.08 eV, and without phonons nothing is absorbed between the two.", "The transition across r²SCAN's least direct gap, at Γ, is allowed: its Kane energy 2|p|²/m is 5.39 eV, as a mean over polarisations (8.1 across c and 0.00 along c). That is summed over the 2 transitions within about 0.03 eV of the lowest.", "Some polarisation reaches 1 per μm at 1.56 eV, and at 2.17 eV all of them do, a spread of 0.61 eV. By axis, it is first reached at 1.56 eV across c and 2.17 eV along c. In between, the strongest absorption falls back to 2.0 per μm, at 2.04 eV.", "Up to 9 eV, the mean ε₂, smoothed by 0.1 eV, has peaks of 9.8 at 2.7 eV, 19 at 4.0 eV and 18 at 4.9 eV.", "Light of 589 nm lies above the direct gap, so the index there is the real part of a complex one, which we haven't tested and which can change fast with the wavelength. The mean index rises by 0.5550 from 656 to 486 nm, for an Abbe number of 5.3, which doesn't count, since the crystal absorbs at or near those wavelengths.", "Sunlight (AM1.5G) offers 44.6 mA/cm² above the band gap of 1.08 eV, of which a film 500 nm thick on a mirror, with no reflection at its front, absorbs 23.8 by direct transitions. With only the radiative loss of a perfect absorber with that gap, a film's efficiency would be 16.8%. With so indirect a gap a real film also absorbs with a phonon's help, as silicon does, and could be far more efficient.", "Spin–orbit coupling, which is left out, narrows the band gap by 0.06 eV, and may move the onsets by as much.", "The remaining notes are on the crystal's structure and ground state.", "At its size, the gap in r²SCAN is typically 20 to 40% too narrow, by our tests, and can be under half the real one."]}, "run_times": {"this_property": ["HSE06 single point with band energies (8 atoms, 98 k-points, bands at 3 k-points): 29 s on 16 vCPUs (Intel Xeon).", "r²SCAN single point with independent-particle optics (8 atoms, 338 k-points, 169-point k-mesh for the optics, 72 bands, k·p interpolation between the k-points): 36 s on 4 vCPUs (Intel Xeon).", "r²SCAN single point with independent-particle optics (8 atoms, 338 k-points, 1 k-point for the optics, 12 empty bands): 23 s on 4 vCPUs (Intel Xeon).", "Together these used 12 vCPU-minutes."]}}